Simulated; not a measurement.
{"material": "amorphous Si₉₃La₇ oxide", "nominal_atomic_percent": {"La": 2.36, "O": 66.27, "Si": 31.37}, "how_its_cells_were_made": "The learned potential PET-MAD-S 1.6 cooled 6 melts of about 100 atoms (starting temperature 4100 to 4500 K) at 91 to 99 K/ps, with its pressure corrected to DFT's, to 45% of their starting temperature, and then to 300 K in a few ps. VASP, in r²SCAN+rVV10 without spin, then relaxed each glass's atoms and volume at 0 K. Springs kept the hot anions from pairing. So fast a quench leaves more disorder than a real glass has, and the composition may really crystallise or unmix.", "cell": "Number 4 of 6. One cell's values scatter about the glass's.", "atoms_in_the_cell": {"La": 4, "O": 66, "Si": 30}, "structure": {"method": "A learned potential's quench, last relaxed in r²SCAN+rVV10 by our DFT code.", "cubic_cell_side_angstrom": 11.269, "positions_angstrom": {"La": [[3.72, 8.82, 4.46], [4.53, 9.55, 0.55], [0.19, 10.77, 5.97], [4.24, 10.71, 8.11]], "O": [[0.47, 10.85, 2.07], [1.84, 3.76, 0.38], [0.35, 5.07, 7.47], [2.88, 9.07, 6.85], [2.39, 3.47, 7.89], [4.31, 2.35, 9.25], [3.06, 4.75, 3.52], [3.99, 5.17, 1.1], [0.35, 9.44, 8.6], [1.25, 7.18, 6.06], [7.58, 3.15, 7.42], [8.29, 1.4, 5.74], [1.77, 7.29, 8.61], [7.45, 7.52, 10.01], [10.87, 5.09, 0.0], [5.67, 1.56, 6.41], [8.35, 7.31, 6.04], [10.51, 7.24, 7.75], [5.98, 6.81, 7.97], [0.61, 0.59, 8.72], [9.72, 9.58, 6.59], [8.14, 3.63, 9.88], [3.44, 4.85, 9.85], [4.26, 2.78, 2.18], [3.81, 3.12, 5.41], [10.86, 2.86, 1.41], [5.97, 2.92, 11.21], [8.27, 3.19, 1.15], [8.41, 7.16, 1.17], [5.27, 8.97, 9.35], [1.88, 10.33, 4.21], [6.79, 1.43, 9.23], [2.96, 0.35, 1.99], [6.76, 3.39, 4.91], [9.35, 1.57, 8.73], [2.7, 9.1, 2.11], [7.97, 5.58, 4.09], [11.17, 10.59, 10.88], [5.5, 9.53, 3.18], [7.55, 9.46, 5.1], [11.05, 7.54, 10.35], [3.65, 6.57, 6.75], [11.02, 7.19, 1.63], [4.35, 0.98, 4.11], [4.87, 4.44, 7.72], [2.13, 2.28, 3.58], [0.02, 2.82, 10.01], [7.2, 0.24, 3.75], [0.03, 2.51, 7.28], [3.14, 0.79, 6.56], [5.75, 5.75, 5.55], [9.99, 11.22, 4.39], [9.48, 0.72, 1.08], [5.2, 10.22, 5.59], [1.88, 6.38, 0.17], [6.92, 5.34, 0.2], [2.51, 10.36, 9.89], [5.67, 4.89, 3.06], [9.62, 9.43, 1.5], [10.34, 5.95, 5.28], [7.37, 9.02, 7.78], [9.06, 2.09, 3.3], [5.01, 0.33, 10.75], [5.8, 7.73, 0.77], [9.39, 7.73, 3.57], [1.31, 3.93, 5.44]], "Si": [[10.49, 10.71, 1.07], [2.43, 7.56, 7.15], [0.26, 6.55, 0.25], [9.4, 2.21, 1.75], [0.95, 10.55, 9.65], [3.76, 3.77, 8.69], [7.06, 2.37, 6.11], [1.07, 3.72, 7.02], [4.27, 4.39, 2.46], [5.51, 1.74, 10.21], [7.1, 6.96, 0.24], [8.29, 8.9, 6.42], [8.66, 0.82, 4.26], [1.92, 10.44, 2.58], [9.58, 7.89, 1.97], [4.21, 1.54, 5.65], [5.11, 5.88, 7.03], [8.98, 6.66, 4.72], [0.24, 7.85, 8.85], [6.52, 8.1, 8.81], [10.93, 1.89, 8.75], [6.34, 10.25, 4.38], [2.54, 3.56, 4.5], [6.55, 4.9, 4.42], [7.33, 3.82, 0.01], [7.99, 2.44, 8.81], [3.45, 1.58, 2.9], [0.24, 3.6, 0.14], [11.19, 6.35, 6.58], [2.79, 5.05, 0.04]]}}, "density": {"method": "The volume that VASP's r²SCAN+rVV10 gave after the learned potential's quench.", "known_error": "It was 4% from the measured density (root mean square) in 45 oxide glasses and dense films.", "g_per_cm3": 2.85}, "thermal_conductivity": {"method": "Calculated by the harmonic theory of Allen and Feldman, in r²SCAN+rVV10 without spin, by our plane-wave PAW DFT code. That relaxed the cell's atoms again at its volume, to 0.003 eV/Å, and found its force constants by perturbation theory, at 500 eV and Γ. They were interpolated to 4×4×4 wavevectors, with the long-ranged forces of the Born charges. A mode's diffusivity sums its couplings to the others by the heat flux, and we gave that sum's delta function a Gaussian's standard deviation of 1.4 meV, which is four spacings of the lower half of the modes. The modes have Bose–Einstein statistics, and the structure is frozen at every temperature. Anharmonicity, the long free paths of sound waves, any electrons' heat and a film's interfaces are left out.", "known_error": "It usually reads low, and it failed its check on films. For about 55 bulk oxide glasses at room temperature, it gave a median 0.8 of the measured value, and 0.65 to 1.1 for eight in ten. About a quarter of those were measured as diffusivities, which we multiplied by our own heat capacities. For 19 oxide and nitride films the median was 0.8 too, but that range was 0.5 to 1.6, and it predicted the changes between one laboratory's films no better than assuming none. In–Zn and In–Ga–Zn oxides read 0.45 to 0.75, and no oxide of Hf or Zr could be checked. Other temperatures are nearly unchecked, and the cold values can be much lower still, as Si₃N₄'s was at 100 K.", "at_300_k_w_per_m_k": 0.851, "along_x_y_and_z_at_300_k_w_per_m_k": [0.837, 0.872, 0.845], "by_temperature_w_per_m_k": {"100 K": 0.453, "150 K": 0.607, "200 K": 0.714, "250 K": 0.792, "300 K": 0.851, "400 K": 0.934, "500 K": 0.986, "600 K": 1.02}}, "dielectric_response": {"method": "Perturbation theory in r²SCAN+rVV10 by our DFT code, on a shifted 2×2×2 mesh, with the ions' part from the harmonic modes at Γ. One soft mode can dominate that part in a cell.", "known_error": "These weren't themselves checked against measurements. In 356 oxide cells both constants were a median 2% above those of a method in VASP, whose static constant erred by about 25% against measured oxides. That one was 1.6 to 1.8 times too high for five of nine films with much La or Zr, and only 0.4 to 0.6 of the four highest measured constants, those of Nb₂O₅, SrTa₂O₆, LaLuO₃ and a bismuth borate.", "electronic_dielectric_constant": 2.42, "static_dielectric_constant": 10.7, "mean_born_charges_e": {"La": 3.74, "O": -1.7, "Si": 3.23}}, "run_times": ["r²SCAN+rVV10 relaxation, perturbation theory with a field and Allen–Feldman sums in our DFT code (100 atoms): 498 s on 16 vCPUs (AMD EPYC)."]}